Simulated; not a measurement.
{"formula": "C15H14FeO4", "space_group": "Cc", "property": "relaxed structure and formation energy", "method": {"name": "r²SCAN+rVV10", "program": "dft", "known_error": "On molecular and organic crystals with hydrogen in our tests, none with a Hubbard U, it put 14 formation energies 0.1 eV per atom below their measured enthalpies, and made volumes 5% too small, on average. Its competing phases and elements may have used any of our builds. Put on one zero, their energies agreed within 0.13 meV per atom in nine of ten, but about one magnetic run in fifty ended in another state."}, "notes": ["The hull is built from a list of measured and predicted phases of these elements, in the same method. Most of those were relaxed by a learned potential and then loosely by DFT, which in a few left the potential's cell as it was.", "In our tests the cohesive energies of 22 transition metals missed by 0.4 eV per atom on average, and a compound carries its elements' errors in proportion.", "The formation energy leaves out zero-point energy, which matters with so much hydrogen.", "The cohesive energy is relative to free atoms, and not to free molecules.", "An organic compound can lie far above the hull and still keep, since its bonds change only over high barriers.", "The groups are judged by their atoms' distances, and leave out bonds to metals.", "A label such as H1 counts that element's sites, in the structure's order.", "Our list of phases has no other structure of this formula, so none was compared.", "In a crystal of molecules, the gap in r²SCAN+rVV10 was typically 35 to 45% narrower than by G₀W₀ in our tests."], "values": {"formation_energy_eV_per_atom": -0.226, "energy_above_hull_meV_per_atom": 222, "cohesive_energy_eV_per_atom": 5.07, "band_gap_eV": 2.7, "gap_is_direct": true, "least_direct_gap_eV": 2.7, "density_g_per_cm3": 1.73, "volume_Å3_per_atom": 8.89, "magnetic_order": "none", "covalent_groups_of_non_metals_per_formula_unit": {"C15H14O4": 1}, "dimensions_of_bonding": 0, "is_polar": true, "nearest_neighbours_Å": {"H–C": 1.08, "C–O": 1.21, "C–C": 1.42, "Fe–C": 2.01}, "neighbours": {"Fe": "10 C at 2.01 to 2.06 Å", "H1, H2, H3, H4, H5, H6, H7, H8, H9, H10, H11, H12, H13 and H14": "1 C at 1.08 to 1.09 Å", "C1": "2 O at 1.21 and 1.36 Å and 1 C at 1.46 Å", "C2, C3, C5, C6, C7, C8, C9 and C13": "1 H at 1.08 Å, 2 C at 1.42 to 1.44 Å (C–C–C 107 to 109°) and 1 Fe at 2.02 to 2.06 Å", "C4": "3 H at 1.09 Å and 1 C at 1.51 Å", "C10 and C14": "3 C at 1.43 to 1.46 Å and 1 Fe at 2.01 Å", "C11": "2 H at 1.09 Å (111° apart), 1 O at 1.44 Å and 1 C at 1.51 Å (O–C–C 107°)", "C12": "2 O at 1.22 and 1.35 Å and 1 C at 1.46 Å", "C15": "1 H at 1.09 Å, 1 O at 1.45 Å and 2 C at 1.51 Å", "O1 and O3": "1 C at 1.21 to 1.22 Å", "O2 and O4": "2 C at 1.35 to 1.45 Å (116 to 117° apart)"}, "lowest_mixture_of_other_formulas": [{"formula": "C", "share_of_atoms": 0.378}, {"formula": "CH4", "space_group": "I-43m", "share_of_atoms": 0.319, "formation_energy_eV_per_atom": -0.258, "structure_is_from": "the Materials Project"}, {"formula": "H2O", "space_group": "R-3", "share_of_atoms": 0.235, "formation_energy_eV_per_atom": -1.067, "structure_is_from": "the Materials Project"}, {"formula": "Fe3O4", "space_group": "Fd-3m", "share_of_atoms": 0.069, "formation_energy_eV_per_atom": -1.677, "structure_is_from": "the Materials Project"}], "energy_above_that_mixture_meV_per_atom": 222}, "structure": {"cell": {"a": 6.989, "b": 19.58, "c": 9.064, "beta": 102.9}, "sites": [["Fe", "4a", -0.0021, 0.1362, -0.0019], ["H", "4a", 0.0184, 0.1496, 0.6912], ["H", "4a", 0.0555, 0.2626, 0.8618], ["H", "4a", 0.103, 0.3405, 0.346], ["H", "4a", 0.1817, 0.3401, 0.0617], ["H", "4a", 0.1853, 0.4219, 0.1465], ["H", "4a", 0.2161, 0.0471, 0.8604], ["H", "4a", 0.2375, 0.4706, 0.3801], ["H", "4a", 0.2834, 0.4111, 0.9845], ["H", "4a", 0.2473, 0.2727, 0.6019], ["H", "4a", 0.2736, 0.231, 0.1394], ["H", "4a", 0.3032, 0.0823, 0.6131], ["H", "4a", 0.3088, 0.1659, 0.5336], ["H", "4a", 0.4702, 0.4821, 0.6598], ["H", "4a", 0.4569, 0.0337, 0.4178], ["C", "4a", 0.0215, 0.1495, 0.3285], ["C", "4a", 0.1022, 0.1536, 0.8064], ["C", "4a", 0.122, 0.2137, 0.8971], ["C", "4a", 0.1669, 0.3948, 0.0391], ["C", "4a", 0.2058, 0.0996, 0.8945], ["C", "4a", 0.1959, 0.3624, 0.4461], ["C", "4a", 0.2373, 0.1975, 0.0424], ["C", "4a", 0.2668, 0.4309, 0.465], ["C", "4a", 0.2724, 0.3259, 0.5816], ["C", "4a", 0.2918, 0.1268, 0.0412], ["C", "4a", 0.3016, 0.1112, 0.5105], ["C", "4a", 0.3907, 0.0861, 0.1711], ["C", "4a", 0.3888, 0.4373, 0.6125], ["C", "4a", 0.3917, 0.372, 0.6862], ["C", "4a", 0.4687, 0.0882, 0.4412], ["O", "4a", 0.04, 0.2078, 0.3745], ["O", "4a", 0.1215, 0.0956, 0.4032], ["O", "4a", 0.4216, 0.0252, 0.1675], ["O", "4a", 0.4404, 0.1244, 0.2979]], "relaxed_in": "r²SCAN+rVV10", "before_relaxation": {"source": "a measured one from the Crystallography Open Database", "space_group": "Cc", "cell": {"a": 7.167, "b": 20.131, "c": 9.246, "beta": 103.19}, "sites": [["Fe", "4a", 0, 0.1373, 0], ["H", "4a", 0.0284, 0.148, 0.709], ["H", "4a", 0.0702, 0.2542, 0.8643], ["H", "4a", 0.1246, 0.3383, 0.3669], ["H", "4a", 0.1652, 0.3465, 0.0454], ["H", "4a", 0.1741, 0.4152, 0.1266], ["H", "4a", 0.2122, 0.0541, 0.8674], ["H", "4a", 0.2319, 0.4589, 0.3926], ["H", "4a", 0.2552, 0.4083, 0.9836], ["H", "4a", 0.2636, 0.2768, 0.6044], ["H", "4a", 0.2765, 0.2268, 0.1224], ["H", "4a", 0.3047, 0.0856, 0.5962], ["H", "4a", 0.3101, 0.1569, 0.5275], ["H", "4a", 0.4479, 0.4737, 0.6547], ["H", "4a", 0.4569, 0.0404, 0.4195], ["C", "4a", 0.0241, 0.1488, 0.3274], ["C", "4a", 0.103, 0.1522, 0.8116], ["C", "4a", 0.1259, 0.2107, 0.8969], ["C", "4a", 0.157, 0.3938, 0.0317], ["C", "4a", 0.2029, 0.1002, 0.8993], ["C", "4a", 0.206, 0.3581, 0.4561], ["C", "4a", 0.2391, 0.1953, 0.04], ["C", "4a", 0.2663, 0.4244, 0.4689], ["C", "4a", 0.2834, 0.3239, 0.5855], ["C", "4a", 0.2901, 0.1272, 0.0442], ["C", "4a", 0.3008, 0.1098, 0.5049], ["C", "4a", 0.3851, 0.0871, 0.1709], ["C", "4a", 0.3859, 0.4324, 0.6125], ["C", "4a", 0.3958, 0.3693, 0.6862], ["C", "4a", 0.4637, 0.0884, 0.4372], ["O", "4a", 0.0429, 0.2041, 0.3776], ["O", "4a", 0.1236, 0.0957, 0.3971], ["O", "4a", 0.4147, 0.0279, 0.1682], ["O", "4a", 0.4341, 0.1237, 0.2947]]}}, "measured": ["Measured at an unlisted temperature: a = 7.167 Å, b = 20.131 Å, c = 9.246 Å and β = 103.19° (Leng et al., Acta Crystallographica E, 2011; COD 2230705). The relaxed volume is 6.9% smaller. In the measured cell, the relaxed fractional coordinates put every atom but H within 0.14 Å of its measured place, and every H within 0.27 Å. A measured place of H is often rough, above all where it was found with X-rays, which hardly see H and put it too near the atom that it is bonded to."], "notes_on_the_results": {"notes": ["DFT reaches this structure both by itself and after a learned potential has taken the relaxation's first steps. No distortion of lower symmetry was looked for, except any that an order of spins or orbitals brings, so the crystal may be unstable against one.", "Its volume ends 7% smaller than in the measured structure from which it began. The calculation leaves out thermal and zero-point expansion.", "The strongest bonds, judged by their lengths, form separate FeH₁₄C₁₅O₄ groups, and the shortest contact between those is H–H at 2.25 Å. Between atoms other than H it is C–O at 3.05 Å.", "The formation energy is relative to ferromagnetic bcc Fe, H₂ molecules, graphite and O₂ molecules.", "No moments survive from a start with parallel spins.", "The band gap is direct, at a point near k = (0.03, 1, −0.36). The valence bands are as high at Γ, to within 0.01 eV. Here k is in the reciprocal axes of the conventional cell."]}, "run_times": {"relaxation_and_ground_state": ["The learned potential PET-OMat, first guess at the structure, which DFT may not use (68 atoms): 44 s on 4 vCPUs (AMD EPYC).", "r²SCAN+rVV10 single point, 2 runs (68 atoms, 20 k-points, spin-polarised): 18 to 25 s each on 16 vCPUs (AMD EPYC).", "r²SCAN+rVV10 relaxation, 4 runs (68 atoms): from 31 s (60 k-points, 2 steps) to 43 s (20 k-points, 16 steps) on 16 vCPUs, summing to 2.6 min.", "r²SCAN+rVV10 single point with band energies, 3 runs (68 atoms, 20 k-points): from 14 s (bands at 16 k-points) to 23 s (bands at 49 k-points) on 16 vCPUs (AMD EPYC), summing to 55 s.", "Together these used 70 vCPU-minutes."]}}